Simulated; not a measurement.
{"formula": "ScCoSi2", "space_group": "Pnma", "property": "relaxed structure and formation energy", "method": {"name": "r²SCAN", "program": "dft", "known_error": "On alloys and other crystals with few anions or none in our tests, it missed measured formation enthalpies by 0.05 eV per atom and volumes by 1.5% on average. Its competing phases and elements may have used any of our builds. Put on one zero, their energies agreed within 0.13 meV per atom in nine of ten, but about one magnetic run in fifty ended in another state."}, "notes": ["A learned potential took the relaxation's first steps, and DFT finished it. No distortion of lower symmetry was looked for, except any that an order of spins or orbitals brings, so the crystal may be unstable against one.", "The hull is built from a list of measured and predicted phases of these elements, in the same method. Most of those were relaxed by a learned potential and then loosely by DFT, which in a few left the potential's cell as it was.", "In our tests the cohesive energies of 22 transition metals missed by 0.4 eV per atom on average, and a compound carries its elements' errors in proportion.", "The states at the Fermi level are averaged over about 0.1 eV.", "A label such as Si1 counts that element's sites, in the structure's order.", "The formation energy is relative to hcp Sc (ferromagnetic in r²SCAN, unlike the real metal; the moments lower that metal by about 40 meV per Sc atom), ferromagnetic fcc Co (lower in r²SCAN than its usual form) and diamond Si.", "r²SCAN puts the magnetic metals Cr, Fe and Co too low in energy beside many of their compounds, so one that has been made can seem unstable, most of all where that element is among its competing phases. In our tests, the formation energies of CoSb, Co₂P, Zr₂Co, HfCo₂, FeGe, FeSi and Cr₃Si lay about 0.1 to 0.2 eV per atom above measured ones, but those of Pt's alloys with Cr or Fe (CrPt₃, FePt, FePt₃ and Fe₃Pt) lay about as far below."], "values": {"formation_energy_eV_per_atom": -0.677, "energy_above_hull_meV_per_atom": 49, "cohesive_energy_eV_per_atom": 5.2, "band_gap_eV": 0.0, "states_at_fermi_level_per_eV_per_atom": 0.2, "unenhanced_sommerfeld_coefficient_mJ_per_K2_per_mol_of_atoms": 0.48, "density_g_per_cm3": 4.81, "volume_Å3_per_atom": 13.82, "magnetic_order": "none", "dimensions_of_bonding": 3, "is_polar": false, "nearest_neighbours_Å": {"Co–Si": 2.3, "Sc–Co": 2.7}, "neighbours": {"Sc": "5 Co (1 at 2.70, 2 at 2.83 and 2 at 3.09 Å), 7 Si at 2.71 to 2.76 Å and 2 Sc at 3.34 Å [1 more Si at 3.22 Å]", "Co": "5 Si at 2.30 to 2.39 Å, 5 Sc (1 at 2.70, 2 at 2.83 and 2 at 3.09 Å) and 2 Co at 2.85 Å [distorted cuboctahedron]", "Si1": "3 Co (2 at 2.30 and 1 at 2.35 Å), 3 Si (1 at 2.56 and 2 at 2.58 Å) and 3 Sc (1 at 2.71 and 2 at 2.76 Å)", "Si2": "2 Co at 2.31 and 2.39 Å, 3 Si (1 at 2.56 and 2 at 2.58 Å) and 4 Sc (2 at 2.73 and 2 at 2.75 Å)"}, "lowest_mixture_of_other_formulas": [{"formula": "Sc2Co3Si5", "space_group": "C2/c", "share_of_atoms": 0.833, "formation_energy_eV_per_atom": -0.679, "structure_is_from": "the Materials Project"}, {"formula": "ScSi", "space_group": "Cmcm", "share_of_atoms": 0.167, "formation_energy_eV_per_atom": -0.87, "structure_is_from": "the Materials Project"}], "energy_above_that_mixture_meV_per_atom": 34}, "structure": {"cell": {"a": 6.071, "b": 3.928, "c": 9.276}, "sites": [["Sc", "4c", 0.235, 0.25, 0.1747], ["Co", "4c", 0.0794, 0.25, 0.9017], ["Si", "4c", 0.2497, 0.25, 0.4663], ["Si", "4c", 0.4479, 0.25, 0.8408]], "relaxed_in": "r²SCAN", "before_relaxation": {"source": "a calculated one from the Alexandria database", "space_group": "Pnma", "cell": {"a": 6.111, "b": 3.949, "c": 9.319}, "sites": [["Sc", "4c", 0.235, 0.25, 0.1757], ["Co", "4c", 0.0799, 0.25, 0.9016], ["Si", "4c", 0.2484, 0.25, 0.4675], ["Si", "4c", 0.4495, 0.25, 0.8408]]}}, "notes_on_the_results": {"notes": ["The crystal lies 49 meV per atom above another structure of this formula, one from our own calculations in space group P6_3/mmc. That structure has a formation energy of −0.726 eV per atom and 14.2 Å³ per atom, and is listed with 8 atoms in its primitive cell. On its own mesh of k-points, that structure's gap is zero in r²SCAN.", "The relaxed crystal is itself among the listed phases, one built by analogy with a form of ScRhSi₂.", "No lower state came from starting with parallel or opposed spins.", "It has no gap, as the valence and conduction bands overlap, by at least 0.44 eV."]}, "run_times": {"relaxation_and_ground_state": ["The learned potential PET-OMat, first guess at the structure, which DFT may not use (16 atoms): 14 s on 4 vCPUs (AMD EPYC).", "r²SCAN single point, 3 runs (16 atoms): from 13 s (150 k-points, light settings) to 21 s (40 k-points, spin-polarised) on 4 vCPUs (Intel Xeon), summing to 49 s.", "r²SCAN single point, 8 runs: from 8 s (16 atoms, 150 k-points, spin-polarised, light settings) to 57 s (32 atoms, 72 k-points, spin-polarised, light settings) on 16 vCPUs, summing to 2.5 min.", "r²SCAN relaxation (16 atoms, 168 k-points, 6 steps): 9 s on 16 vCPUs (AMD EPYC).", "r²SCAN single point with band energies, 3 runs (16 atoms, 210 k-points): from 7 s (bands at 29 k-points) to 18 s (bands at 568 k-points) on 16 vCPUs, summing to 43 s.", "r²SCAN single point with band energies (16 atoms, 210 k-points, bands at 15 k-points): 29 s on 4 vCPUs (Intel Xeon).", "Together these used 61 vCPU-minutes."]}}